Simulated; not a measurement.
{"formula": "PbHgIn2I4", "space_group": "C2/m", "property": "spin–orbit splittings at the band edges", "method": {"name": "r²SCAN with spin–orbit coupling", "program": "dft", "known_error": "In our tests on 11 semiconductors with no atom heavier than tellurium, r²SCAN's split-off energies were typically 5% under the measured ones (in Carrier and Wei, arXiv:cond-mat/0403409), while its gaps are usually too narrow, and its spin splittings have had only one test against measurement (Sakano et al., arXiv:1205.3005)."}, "notes": ["The bands, and so the gap, were made self-consistent with spin–orbit coupling, with no atom moved.", "The crystal has an inversion, which with time reversal keeps every level twofold, so no band's spins are split.", "Coordinates of k are in the reciprocal axes of the conventional cell.", "The remaining notes are on the crystal's structure and ground state.", "With spin–orbit coupling a gap in r²SCAN+rVV10 is usually too narrow, so it needn't be nearer the real one than the gap without."], "caution": "The crystal's structure or ground state is in some doubt; see the notes after the results.", "structure": {"cell": {"a": 13.565, "b": 4.694, "c": 10.065, "beta": 111.55}, "sites": [["Pb", "2a", 0, 0, 0], ["Hg", "2d", 0, 0.5, 0.5], ["In", "4i", 0.1606, 0, 0.668], ["I", "4i", 0.1652, 0, 0.3247], ["I", "4i", 0.3753, 0, 0.0877]], "relaxed_in": "r²SCAN+rVV10", "starting_structure": "a calculated one from the Alexandria database"}, "values": {"r²SCAN_gap_without_the_coupling_eV": 1.28, "r²SCAN_gap_with_the_coupling_eV": 1.16, "valence_top_at": "near k = (0.08, 0, 0.04)", "conduction_bottom_at": "zone-boundary point k = (0.5, 0.5, −0.5)", "valence_spin_splitting_meV": 0, "valence_spin_splitting_coefficient_α_eV_Å": 0, "conduction_spin_splitting_meV": 0, "conduction_spin_splitting_coefficient_α_eV_Å": 0}, "ground_state": {"method": "r²SCAN+rVV10", "program": "dft", "energy_above_hull_meV_per_atom": 26, "magnetic_order": "none"}, "notes_on_the_results": {"notes": ["Without the coupling, neither edge is a threefold level that lies clear of the other bands, so no split-off energy is given.", "The remaining notes are on the crystal's structure and ground state.", "Spin–orbit coupling narrows the gap in r²SCAN+rVV10 little, if at all. In our tests on such compounds of Pb, Bi or Po, that gap was typically 20 to 30% narrower than HSE06's, which may itself be too wide."]}, "run_times": {"this_property": ["r²SCAN single point, 2 runs (8 atoms): 7 s (30 k-points) and 24 s (144 k-points) on 4 vCPUs (Intel Xeon).", "r²SCAN single point with band energies, 3 runs (8 atoms, 30 k-points): from 17 s (bands at 10 k-points) to 35 s (bands at 81 k-points) on 4 vCPUs (Intel Xeon), summing to 75 s.", "r²SCAN+SOC single point with band energies (8 atoms, 30 k-points, with a search for the band edges over many further k-points): 9 s on 16 vCPUs (AMD EPYC).", "Together these used 9.5 vCPU-minutes."]}}